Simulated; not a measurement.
{"formula": "In3GaAs4", "space_group": "P-43m", "property": "Pockels effect", "method": {"name": "r²SCAN perturbation theory for χ⁽²⁾, the Raman tensors and the Born charges, and r²SCAN+rVV10 finite displacements for the vibrations at Γ, in a clamped cell at 0 K and at low optical frequency", "program": "The DFT code, with our own scripts for combining those by Veithen, Gonze and Ghosez's formula", "known_error": "The error of these figures isn't known, since our tests against measurement counted no such run."}, "notes": ["A direction in square brackets is a lattice vector's."], "caution": "The crystal's structure or ground state is in some doubt; see the notes after the results.", "values": {"largest_r_pm_per_V": null, "largest_n3r_pm_per_V": null, "largest_n3r_over_the_permittivity_along_the_field_pm_per_V": null}, "structure": {"cell": {"a": 5.973}, "sites": [["In", "3c", 0, 0.5, 0.5], ["Ga", "1a", 0, 0, 0], ["As", "4e", 0.2395, 0.2395, 0.2395]], "relaxed_in": "r²SCAN+rVV10", "starting_structure": "an ordered model of a disordered alloy, made by putting other elements into a structure from the Materials Project or the Crystallography Open Database and relaxing it with the learned potential PET-OMat"}, "ground_state": {"method": "r²SCAN+rVV10", "program": "dft", "energy_above_hull_meV_per_atom": 15, "magnetic_order": "none"}, "notes_on_the_results": {"notes": ["This run failed a check, so its figures are only in these notes, as calculated, and aren't given as values. In r²SCAN+rVV10 the gap is only 0.26 eV, which is too small for us to rely on a response of third order. In r²SCAN+rVV10 the least direct gap is only 0.26 eV, which is too small for us to rely on a response of third order. In r²SCAN+rVV10 the least direct gap is only 0.26 eV, which is too small for us to rely on the response to a field.", "The electrons' response keeps r²SCAN's own gap, which is about 0.3 eV on its k-mesh, though a mesh can miss the band edges. The cell is clamped, as above its acoustic resonances, so the part that a piezoelectric strain adds is left out.", "r in pm/V, with its electrons' and its ions' parts in brackets, and x, y and z along a, b and c: r₄₁ = −3.45 (−6.03, +2.58), and symmetry gives the rest.", "The largest coefficient for any polarisation of the light and direction of the field is 3.98 pm/V, for light polarised along [111] and a field along [111]. The clamped permittivity along that field is 15.8.", "Of that coefficient, taken as positive, the electrons give +6.96 pm/V and the ions −2.97. The ions' largest parts come from the vibrations at 234 cm⁻¹ (−1.75 pm/V, with its kinetic energy 50% on As and 45% on Ga) and 216 cm⁻¹ (−1.28 pm/V, with 68% on As and 31% on In).", "The electrons' refractive index n at low frequency is 3.617. A field E changes the refractive index n by −n³rE/2.", "The product n³r reaches 189 pm/V, for about the same light and field as r.", "The ratio of n³r to the clamped permittivity along the field reaches 11.9 pm/V, for about the same light and field as r.", "The remaining notes are on the crystal's structure and ground state.", "In r²SCAN+rVV10, a gap as narrow as this crystal's is often half the real one, or less."]}, "run_times": {"this_property": ["r²SCAN DFPT Raman tensors and χ⁽²⁾ with their ground state (8 atoms, 4×4×4 k-mesh, 9×9×9 k-mesh for the density and further k-points of its own for the field's response): 4.1 min on 16 vCPUs (AMD EPYC).", "r²SCAN+rVV10 finite-difference Γ-point phonons with their ground state (8 atoms, 256 k-points): 47 s on 16 vCPUs (AMD EPYC).", "r²SCAN DFPT permittivity and Born charges with their ground state (8 atoms, 256 k-points, 256-point k-mesh for the density and further k-points of its own for the field's response): 31 s on 16 vCPUs (AMD EPYC).", "Together these used 86 vCPU-minutes."]}}